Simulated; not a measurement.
{"formula": "Bi2Mo3O12", "space_group": "P2_1/c", "property": "point defect", "of": {"defect": "interstitial Bi"}, "method": {"name": "DD-RSH-CAM supercell at one k-point, with the atoms held where r²SCAN left them after a search in PBEsol, and corrected for its size", "program": "VASP 6.6.1, with our DFT code for the band gap and the permittivities, and pydefect 0.10.1 for the correction", "known_error": "This sort of defect wasn't checked systematically, but donors' levels deeper than 0.1 eV were 0.4 eV from measured ones on average, and anion vacancies' 0.2 eV."}, "notes": ["Charges from +3 to +1 were calculated, in a supercell of 136 atoms whose images lie 12.0 Å apart. There, at one mean-value k-point, away from Γ, VASP relaxed twelve defect structures with PBEsol, and then, with r²SCAN, the best at each charge that the defect held. A relaxation stops, often at its first step in the second functional, once it is predicted to gain under 4 meV more in the first or 8 meV in the second, and that gain is counted. One that runs out of steps may have up to 50 meV left. The size correction (after Kumagai and Oba) uses a static permittivity of 18 to 37 by axis.", "The search stops at a charge of +3, though the defect has more electrons to lose. So a level may be missing where the Fermi level is low.", "Each charge's spin was chosen in PBEsol, at a k-point that splits degenerate levels, so a higher one may be the true one. Only its likeliest places were calculated, so a lower one may have been missed. Only the nearest neighbours are listed, so longer bonds may be left out.", "The remaining notes are on the crystal's structure and ground state.", "With spin–orbit coupling a gap in r²SCAN is usually too narrow, so it needn't be nearer the real one than the gap without."], "caution": "Some of these results are doubtful; see the notes after them.", "structure": {"cell": {"a": 7.709, "b": 11.463, "c": 11.951, "beta": 114.61}, "sites": [["Bi", "4e", 0.09, 0.1294, 0.4181], ["Bi", "4e", 0.2634, 0.6329, 0.7562], ["Mo", "4e", 0.0435, 0.6139, 0.4191], ["Mo", "4e", 0.2601, 0.1321, 0.8006], ["Mo", "4e", 0.4241, 0.6501, 0.1073], ["O", "4e", 0.0444, 0.2087, 0.8007], ["O", "4e", 0.0606, 0.0542, 0.2394], ["O", "4e", 0.1276, 0.2108, 0.0783], ["O", "4e", 0.1345, 0.5493, 0.5777], ["O", "4e", 0.1564, 0.0584, 0.6603], ["O", "4e", 0.2219, 0.6962, 0.1489], ["O", "4e", 0.2319, 0.7043, 0.4328], ["O", "4e", 0.2962, 0.5606, 0.9791], ["O", "4e", 0.3035, 0.0289, 0.9111], ["O", "4e", 0.3754, 0.2069, 0.4284], ["O", "4e", 0.4568, 0.0503, 0.2799], ["O", "4e", 0.4881, 0.185, 0.7973]], "relaxed_in": "r²SCAN", "starting_structure": "a calculated one from the Materials Project"}, "values": {"host_band_gap_eV": 4.48, "stable_charges": null, "transition_levels": [{"charges": "+3/+2", "above_valence_band_eV": 3.04, "below_conduction_band_eV": 1.43}, {"charges": "+2/+1", "above_valence_band_eV": null, "below_conduction_band_eV": null}, {"charges": "+1/0", "above_valence_band_eV": null, "below_conduction_band_eV": null}]}, "ground_state": {"method": "r²SCAN", "program": "our DFT code", "energy_above_hull_meV_per_atom": 0, "magnetic_order": "none"}, "notes_on_the_results": {"notes": ["VASP then ran DD-RSH-CAM on three of the defect's structures and on the perfect cell, with the atoms held. Those are the states that were stable in r²SCAN or might become so, and the hybrid hasn't tested any other charge. The valence-band top is the perfect cell's highest level, moved by r²SCAN's step from its k-point to the true top, and the gap of 4.5 eV is DD-RSH-CAM's by our DFT code. These values leave out spin–orbit coupling, which narrows the ground state's gap by 0.17 eV. DD-RSH-CAM's share of exact exchange falls from 100% at short range to 20% at long range, which is the inverse of the crystal's electronic permittivity, and is half way between at 0.4 Å. Where a band edge is made of d levels whose shell isn't full, DD-RSH-CAM's gap can be far too wide: by 1 to 3 eV in the monoxides from MnO to NiO (Liu et al., 2020, J. Phys.: Condens. Matter 32, 015502). In our tests it is 0.7 eV too wide in TiO₂, whose shell is empty, and in LiCoO₂, whose cobalt has no moment, it is 6.5 eV where HSE06 gives 4.2.", "As the Fermi level rises through the gap, the defect's charge seems to go from +3 to +2, then +1, then 0. (+3/+2) lies 3.04 eV above the valence-band top and 1.43 eV below the conduction-band bottom. (+2/+1) isn't settled: at a charge of +1, a further electron may well be held like the one before it, but this method can't show by how much. (+1/0) isn't settled: at a charge of +1, a further electron may well be held like the one before it, but this method can't show by how much. It isn't known whether the defect can turn negative.", "Counting from the valence-band top, the study from r²SCAN's energies, in HSE06's gap of 3.7 eV, has (+3/+2) at 2.70 eV; (+2/+1) at 3.32 eV; (+1/0) not settled. That puts (+3/+2) 0.98 eV and (+2/+1) 0.36 eV below HSE06's conduction-band bottom.", "At a charge of +3, it has 7 O at 2.26 to 2.66 Å. At a charge of +2, with one unpaired electron and 85% of the atoms' spin on one Mo, it has 7 O at 2.20 to 2.67 Å.", "At a charge of +2, DD-RSH-CAM leaves a force of 1.7 eV/Å, net of any in the perfect cell, on an atom, so that state might gain up to some tenths of an eV by relaxing.", "These further numbers aren't settled. By DD-RSH-CAM's own states, at +3, +2 and +1, (+2/+1) lies 0.30 eV inside the conduction band.", "Another form of this crystal is 1 meV per atom lower, so this one may be unstable to a distortion that this supercell can't hold.", "The remaining notes are on the crystal's structure and ground state.", "The ground state's band edges weren't searched for again with spin–orbit coupling, so its gap with that may be too wide.", "Without spin–orbit coupling, a wide gap in r²SCAN of an oxide of Bi is typically within about 10% of the measured edge of absorption."]}, "run_times": {"this_property": ["Our DFT code, r²SCAN DFPT permittivity and Born charges with their ground state (68 atoms, 20 k-points, further k-points of its own for the field's response): 2.1 min on 16 vCPUs (AMD EPYC).", "Our DFT code, RPA@r²SCAN dielectric matrix at one q-point with its ground state (68 atoms, 1 k-point, 4,005 empty bands, 100 eV screening cutoff): 6.5 min on 16 vCPUs (AMD EPYC).", "Our DFT code, DD-RSH-CAM single point (68 atoms, 6 k-points): 4.7 min on 32 vCPUs (AMD EPYC).", "Our DFT code, DD-RSH-CAM's screened stand-in single point with band energies (68 atoms, 6 k-points, bands at 3 k-points): 7.3 min on 32 vCPUs (AMD EPYC).", "Our DFT code, r²SCAN single point (68 atoms, 12 k-points): 19 s on 16 vCPUs (AMD EPYC).", "Our DFT code, HSE06 single point with band energies (68 atoms, 6 k-points, bands at 3 k-points): 7.0 min on 32 vCPUs (AMD EPYC).", "Our DFT code, r²SCAN single point with band energies (68 atoms, 24 k-points, bands at 4 k-points): 31 s on 16 vCPUs (AMD EPYC).", "Our DFT code, r²SCAN DFPT Γ-point phonons, permittivity and Born charges with their ground state (68 atoms, 20 k-points, further k-points of its own for the field's response): 13 min on 16 vCPUs (AMD EPYC).", "pydefect, finite-size charge corrections, 20 runs: 2 to 4 s each on 4 vCPUs, summing to 57 s.", "Its runs, timed or not, include those on the perfect crystal, and the semilocal search for the defect's structures."]}}